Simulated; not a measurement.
{"material": "amorphous SiO₂/largely crystalline HfO₂ with an oxide layer of 75% Ge and 25% Pa", "family": "dipole layers between amorphous silica and largely crystalline hafnia", "design": {"dopant": "Pa", "codopant": "Ge", "share": 75}, "added_cations_1e14_per_cm2": {"Ge": 5.44, "Pa": 1.81}, "method": "Learned potentials made this structure. NEP89 quenched the two films, and PET-MAD relaxed them, and then, with every mass set to 25 u, melted the middle of the stack at 5000 K, held it at 3200 K for 4.5 ps, cooled it to 1400 K in 9 ps and then to 100 K, and relaxed it. r²SCAN at 500 eV (PAW, Γ point, dipole correction) then relaxed it for up to 12 steps, towards 0.12 eV/Å. Atoms tagged 0 stayed where the potentials put them, and those tagged 2 moved as one body. The undoped stacks' and crystalline oxides' values were calculated beforehand in the DFT code, with the same PAW files. A threshold shift is the vacuum step of a blank, which is the same stack with a layer of HfO₂, less this stack's.", "check_against_measurements": "This method missed its check: for six elements, differences between mean shifts were 0.32 V off, where 0.25 was allowed and predicting no change gives 0.44. That supports a large change's direction, and not its size. The other quantities are unchecked. No measured shift was compared for Ge. No measured shift was compared for Pa.", "limits": "There is no silicon channel, gate metal or fixed charge, and the layer was put at the interface by hand. The potentials have no explicit long-range electrostatics. PET-MAD's energies favour large dipoles more than r²SCAN's do, so it probably exaggerates differences between layers. The slab's free faces can set its gap. The melt's height is fixed by an assumed volume for each oxide, which the added thickness mostly repeats.", "note": "This is one small glass. Its step scatters from glass to glass by 0.6 to 1.2 V, depending on the layer, so only the mean of many is a prediction. A state's shares are as the DFT code divides it among the atoms, and another division would give other shares.", "zero_of_the_shifts": "The blank only adds HfO₂ to HfO₂, which should shift nothing, yet its vacuum step lies 0.26 ± 0.05 V from that of the stack with no layer, for an unknown cause. So the zero of these shifts is unsure by about that much, and those from the blank were mostly more negative than the measured ones. This layer's mean shift is negative from the blank and positive from the stack with no layer, so the calculation doesn't show which way it moves a threshold.", "threshold_shift_of_all_cells_V": {"mean": -0.126, "standard_error": 0.066, "cells": 125, "mean_from_the_stack_with_no_layer": 0.135}, "r2SCAN": {"vacuum_step_hafnia_less_silica_eV": -2.397, "slab_gap_eV": 3.14, "highest_filled_state_shares": {"O": 0.95, "Si": 0.02, "Hf": 0.0, "Ge": 0.01, "Pa": 0.02}, "lowest_empty_state_shares": {"O": 0.09, "Si": 0.0, "Hf": 0.0, "Ge": 0.0, "Pa": 0.91}, "threshold_shift_V": 0.62, "largest_force_left_eV_per_angstrom": 0.273, "dopants": {"Ge": {"effective_coordination_number": 4.11, "oxygen_bond_angstrom": 1.76, "share_of_its_oxygens_on_Si": 0.48, "share_of_its_oxygens_on_Hf": 0.29}, "Pa": {"effective_coordination_number": 5.45, "oxygen_bond_angstrom": 2.18, "share_of_its_oxygens_on_Si": 0.5, "share_of_its_oxygens_on_Hf": 0.42}}, "Si_O_Si_bridges": 38, "oxygens_on_one_Si": 20, "O_O_bonds": 0}, "structure_from_the_learned_potentials": {"cell_angstrom": [10.5, 10.5, 30.0], "elements": "O O Si O Si Si Si O O O O Si O O O O O O O Si O Si O Si O Si Si O O Si O Si O O O O O Si O O Si O Si Si O O Si O O O O Si Si O O O Si O Si O O O O O O O O Si O Si Si O O O O O Hf O O Hf Hf Hf O O Hf O O O O O Hf O O Hf Hf Hf Hf O O O O O Hf O Hf O O O Hf O O O O O O O Hf Hf Hf Hf Hf O Hf Hf O O O O O O Hf O O Hf O O O Hf O O Hf O O O O O O Ge Ge Ge O O Ge Ge O O O O Pa O Pa O O O Ge O O O O", "tags": "1010111001001001011010101001001001000011101110100000010011100111011000101121211111112112222112121211112112212112222211111121211111112111122111111111111111111111111111111", "positions_angstrom": [[3.406, 1.468, 10.251], [4.858, 1.587, 7.858], [4.959, 6.792, 9.754], [4.294, 5.002, 6.936], [9.556, 1.206, 11.281], [4.026, 0.722, 11.53], [3.384, 4.613, 18.549], [9.667, 4.363, 6.341], [8.791, 8.791, 8.484], [8.498, 0.781, 12.456], [9.619, 6.216, 8.004], [8.195, 3.984, 6.962], [4.22, 5.859, 10.834], [8.882, 0.385, 5.39], [7.023, 5.058, 6.605], [8.488, 5.051, 11.165], [2.601, 3.229, 6.125], [1.2, 8.371, 12.522], [6.756, 3.226, 10.697], [2.325, 1.642, 6.226], [1.586, 2.883, 13.746], [7.65, 1.052, 6.235], [1.49, 8.856, 18.092], [9.894, 7.629, 8.74], [4.146, 9.698, 11.066], [5.708, 5.776, 7.193], [1.197, 8.036, 6.465], [9.719, 3.976, 13.384], [0.794, 8.129, 8.062], [0.125, 5.529, 6.91], [5.272, 5.814, 13.469], [8.999, 10.402, 8.49], [2.305, 1.253, 7.829], [1.026, 5.33, 14.861], [0.942, 1.291, 5.483], [7.701, 0.554, 7.787], [5.988, 5.991, 8.781], [3.509, 1.893, 8.736], [0.576, 1.052, 11.757], [5.847, 7.751, 10.712], [4.222, 5.21, 12.323], [0.524, 9.231, 5.612], [10.381, 7.781, 11.84], [5.184, 5.646, 15.105], [4.573, 3.655, 12.121], [8.339, 3.732, 8.558], [0.496, 3.868, 14.415], [3.242, 3.494, 8.745], [4.696, 9.592, 7.302], [5.389, 7.23, 6.532], [7.774, 2.646, 6.182], [4.857, 0.524, 6.6], [4.173, 8.086, 7.209], [10.309, 7.498, 10.265], [3.883, 7.493, 8.703], [3.593, 0.827, 5.617], [8.218, 3.731, 10.216], [6.895, 0.983, 14.938], [9.113, 5.294, 12.666], [1.544, 5.079, 7.57], [6.196, 0.616, 5.702], [4.056, 9.816, 17.753], [3.153, 0.865, 12.867], [8.995, 8.552, 12.15], [0.556, 6.672, 5.844], [9.248, 0.26, 10.016], [2.745, 5.451, 12.883], [10.387, 0.167, 5.97], [2.803, 8.039, 6.348], [2.924, 4.26, 7.34], [5.957, 2.82, 12.057], [10.269, 0.291, 7.58], [4.889, 2.728, 21.38], [8.365, 0.85, 21.77], [5.962, 4.453, 22.787], [0.878, 0.108, 14.388], [1.687, 6.2, 23.764], [4.901, 6.212, 21.353], [9.664, 3.04, 18.452], [1.409, 6.285, 20.087], [8.96, 7.89, 19.803], [3.551, 1.273, 17.781], [2.511, 5.968, 18.207], [8.362, 7.964, 21.798], [9.372, 0.951, 23.541], [0.254, 1.198, 20.225], [9.79, 9.655, 19.277], [5.961, 0.953, 22.794], [8.158, 2.701, 23.888], [3.017, 7.951, 23.725], [6.85, 6.205, 22.168], [5.2, 4.047, 15.358], [7.594, 3.001, 16.41], [1.688, 9.697, 23.767], [3.904, 7.965, 21.823], [6.851, 2.702, 22.169], [1.528, 2.691, 20.008], [8.156, 6.195, 23.884], [7.418, 6.278, 20.157], [6.723, 9.406, 16.796], [0.406, 7.958, 20.693], [10.417, 7.93, 15.639], [9.374, 4.451, 23.529], [7.522, 0.938, 18.139], [6.494, 6.25, 18.185], [3.013, 0.949, 23.715], [10.436, 2.693, 22.825], [10.453, 2.989, 15.705], [6.851, 9.703, 22.172], [8.354, 4.471, 21.789], [2.408, 6.218, 21.915], [8.156, 9.697, 23.894], [10.435, 6.198, 22.828], [10.435, 9.697, 22.837], [5.96, 7.953, 22.795], [0.648, 4.446, 24.601], [4.011, 4.478, 21.966], [3.926, 0.931, 21.8], [5.952, 9.829, 18.545], [8.933, 4.522, 19.822], [3.248, 7.93, 17.535], [7.482, 4.472, 18.405], [9.373, 7.951, 23.537], [1.324, 9.638, 19.937], [3.015, 4.453, 23.713], [2.868, 7.949, 19.983], [1.858, 0.83, 16.997], [2.415, 9.751, 21.864], [7.525, 2.645, 20.183], [5.236, 1.23, 19.138], [6.444, 2.665, 18.248], [4.909, 9.694, 21.228], [0.647, 0.951, 24.61], [8.788, 0.855, 19.734], [5.206, 7.737, 18.486], [2.637, 3.192, 18.189], [9.973, 6.185, 19.267], [1.686, 2.698, 23.762], [0.646, 7.945, 24.609], [3.894, 6.404, 15.771], [0.783, 9.878, 16.186], [3.024, 4.548, 20.148], [0.467, 4.323, 20.469], [2.417, 2.642, 21.851], [9.338, 2.702, 10.743], [7.351, 9.614, 20.094], [8.288, 9.278, 14.666], [6.299, 2.655, 15.139], [7.851, 10.474, 15.996], [5.05, 8.581, 12.042], [6.318, 9.318, 12.956], [6.753, 3.057, 13.447], [9.257, 3.575, 16.787], [1.498, 1.214, 13.236], [5.181, 2.014, 16.71], [9.222, 5.294, 16.528], [2.774, 0.91, 19.827], [10.38, 6.29, 12.494], [2.163, 7.091, 14.09], [9.459, 0.14, 16.607], [8.587, 7.084, 15.619], [8.089, 7.472, 17.922], [2.462, 8.551, 15.778], [8.189, 6.08, 13.765], [7.994, 9.692, 12.97], [3.88, 8.006, 13.195], [5.508, 1.285, 11.864], [6.442, 6.258, 16.047], [4.969, 4.601, 18.298]]}, "structure_after_r2SCAN": {"cell_angstrom": [10.5, 10.5, 30.0], "elements": "O O Si O Si Si Si O O O O Si O O O O O O O Si O Si O Si O Si Si O O Si O Si O O O O O Si O O Si O Si Si O O Si O O O O Si Si O O O Si O Si O O O O O O O O Si O Si Si O O O O O Hf O O Hf Hf Hf O O Hf O O O O O Hf O O Hf Hf Hf Hf O O O O O Hf O Hf O O O Hf O O O O O O O Hf Hf Hf Hf Hf O Hf Hf O O O O O O Hf O O Hf O O O Hf O O Hf O O O O O O Ge Ge Ge O O Ge Ge O O O O Pa O Pa O O O Ge O O O O", "tags": "1010111001001001011010101001001001000011101110100000010011100111011000101121211111112112222112121211112112212112222211111121211111112111122111111111111111111111111111111", "positions_angstrom": [[3.295, 1.454, 10.237], [4.858, 1.587, 7.858], [4.913, 6.74, 9.733], [4.294, 5.002, 6.936], [9.442, 1.147, 11.322], [3.926, 0.674, 11.476], [3.121, 4.388, 18.328], [9.667, 4.363, 6.341], [8.791, 8.791, 8.484], [8.309, 0.689, 12.41], [9.619, 6.216, 8.004], [8.195, 3.984, 6.962], [4.096, 5.779, 10.728], [8.882, 0.385, 5.39], [7.023, 5.058, 6.605], [8.469, 5.03, 11.096], [2.601, 3.229, 6.125], [0.893, 8.473, 12.574], [6.658, 3.258, 10.645], [2.325, 1.642, 6.226], [1.574, 2.843, 13.793], [7.65, 1.052, 6.235], [1.139, 8.308, 17.897], [9.894, 7.629, 8.74], [3.988, 9.651, 10.998], [5.708, 5.776, 7.193], [1.197, 8.036, 6.465], [9.703, 3.928, 13.269], [0.794, 8.129, 8.062], [0.125, 5.529, 6.91], [5.057, 5.722, 13.366], [8.999, 10.402, 8.49], [2.305, 1.253, 7.829], [0.928, 5.238, 14.849], [0.942, 1.291, 5.483], [7.701, 0.554, 7.787], [5.988, 5.991, 8.781], [3.509, 1.893, 8.736], [0.416, 0.994, 11.935], [5.743, 7.671, 10.761], [4.02, 5.122, 12.204], [0.524, 9.231, 5.612], [10.152, 7.816, 11.814], [4.959, 5.503, 14.983], [4.404, 3.573, 12.007], [8.339, 3.732, 8.558], [0.404, 3.787, 14.378], [3.242, 3.494, 8.745], [4.696, 9.592, 7.302], [5.389, 7.23, 6.532], [7.774, 2.646, 6.182], [4.857, 0.524, 6.6], [4.173, 8.086, 7.209], [10.275, 7.462, 10.272], [3.883, 7.493, 8.703], [3.593, 0.827, 5.617], [8.154, 3.697, 10.189], [6.612, 0.823, 14.771], [9.028, 5.236, 12.609], [1.544, 5.079, 7.57], [6.196, 0.616, 5.702], [3.762, 9.604, 17.553], [3.098, 0.816, 12.849], [8.688, 8.462, 11.991], [0.556, 6.672, 5.844], [9.279, 0.216, 10.024], [2.534, 5.385, 12.746], [10.387, 0.167, 5.97], [2.803, 8.039, 6.348], [2.924, 4.26, 7.34], [5.817, 2.782, 11.949], [10.269, 0.291, 7.58], [4.598, 2.568, 21.162], [8.076, 0.69, 21.541], [5.658, 4.295, 22.562], [1.033, 0.196, 14.655], [1.384, 6.041, 23.539], [4.604, 6.05, 21.126], [9.358, 2.83, 18.272], [1.146, 6.206, 19.819], [8.714, 7.776, 19.598], [3.27, 1.037, 17.676], [2.278, 5.746, 17.988], [8.069, 7.813, 21.577], [9.069, 0.793, 23.317], [-0.03, 1.033, 20.082], [9.526, 9.53, 18.977], [5.657, 0.795, 22.57], [7.855, 2.542, 23.664], [2.713, 7.793, 23.5], [6.546, 6.047, 21.944], [4.919, 3.909, 15.233], [7.324, 2.842, 16.23], [1.384, 9.539, 23.543], [3.603, 7.817, 21.605], [6.547, 2.544, 21.944], [1.234, 2.512, 19.778], [7.853, 6.037, 23.659], [7.147, 6.12, 19.957], [6.467, 9.184, 16.594], [0.147, 7.87, 20.443], [10.181, 7.796, 15.471], [9.07, 4.293, 23.304], [7.221, 0.751, 17.886], [6.234, 6.063, 18.038], [2.709, 0.791, 23.49], [10.132, 2.535, 22.601], [10.255, 2.871, 15.59], [6.547, 9.545, 21.947], [8.053, 4.29, 21.562], [2.1, 6.06, 21.672], [7.852, 9.539, 23.67], [10.131, 6.04, 22.603], [10.131, 9.539, 22.612], [5.656, 7.795, 22.571], [0.344, 4.288, 24.377], [3.705, 4.314, 21.745], [3.627, 0.773, 21.609], [5.678, 9.616, 18.328], [8.691, 4.372, 19.622], [3.018, 7.67, 17.322], [7.238, 4.298, 18.206], [9.069, 7.793, 23.313], [1.1, 9.541, 19.561], [2.711, 4.295, 23.489], [2.638, 7.798, 19.75], [1.345, 0.351, 17.636], [2.119, 9.58, 21.639], [7.191, 2.446, 19.956], [4.928, 1.042, 18.896], [6.154, 2.511, 18.037], [4.626, 9.535, 21.004], [0.343, 0.793, 24.386], [8.533, 0.718, 19.495], [4.962, 7.561, 18.313], [2.376, 2.977, 17.935], [9.69, 6.043, 19.09], [1.382, 2.54, 23.537], [0.342, 7.787, 24.384], [3.693, 6.297, 15.653], [0.505, 9.632, 16.2], [2.755, 4.325, 19.916], [0.198, 4.157, 20.222], [2.112, 2.509, 21.65], [9.208, 2.632, 10.774], [7.085, 9.452, 19.868], [8.077, 9.141, 14.531], [5.997, 2.488, 14.993], [7.56, 10.341, 15.855], [4.829, 8.509, 11.994], [6.049, 9.271, 12.947], [6.566, 2.992, 13.37], [8.98, 3.421, 16.607], [1.467, 1.171, 13.309], [4.874, 1.823, 16.513], [8.969, 5.144, 16.346], [2.578, 0.797, 19.737], [10.228, 6.343, 12.548], [1.882, 7.017, 13.932], [9.194, 0.006, 16.397], [8.34, 6.972, 15.501], [7.824, 7.296, 17.737], [2.215, 8.395, 15.618], [8.009, 5.926, 13.68], [7.733, 9.614, 12.865], [3.615, 7.878, 13.055], [5.423, 1.233, 11.737], [6.23, 6.086, 15.908], [4.718, 4.401, 18.113]]}, "run_times": ["melt and quench of 2 cells with the learned potential PET-MAD, 64 runs (169 atoms): 3,075 to 6,263 s each on 4 vCPUs (AMD EPYC, Intel Xeon).", "r²SCAN relaxation, 128 runs (169 atoms): 196 to 2,552 s each on 16 vCPUs (AMD EPYC, Intel Xeon).", "HSE06 single point, 4 runs (169 atoms): 433 to 587 s each on 16 vCPUs (AMD EPYC)."]}